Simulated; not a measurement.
{"formula": "Cs2ZnSn3Se8", "space_group": "P2_12_12_1", "property": "relaxed structure and ground state", "method": {"name": "r²SCAN+rVV10", "program": "dft", "spin_orbit_shift_from": {"band gap": "r²SCAN+rVV10+SOC", "formation energy": "r²SCAN+rVV10+SOC"}, "in_general": "The crystal is relaxed with density functional theory in a plane-wave PAW code, using r²SCAN+rVV10, with spin. That is r²SCAN, a meta-GGA functional, with the nonlocal rVV10 term for dispersion forces. DFT starts from a learned potential's guess (PET-MAD or PET-OMat) where that lies near the starting structure, and from the starting structure too where the guess goes far. A few collinear magnetic orders are tried wherever a moment survives, and the relaxation keeps the starting symmetry unless such an order lowers it. All this is at 0 K, for perfectly ordered crystals, without zero-point energy, spin–orbit coupling or a Hubbard U."}, "structure": {"cell": {"a": 7.833, "b": 12.569, "c": 18.417}, "sites": [["Cs", "4a", 0.2215, 0.1821, 0.1565], ["Cs", "4a", 0.2492, 0.1228, 0.5523], ["Zn", "4a", 0.0129, 1.0004, 0.3454], ["Sn", "4a", 0.002, 0.4875, 0.651], ["Sn", "4a", 0.224, 0.429, 0.9853], ["Sn", "4a", 0.2419, 0.4444, 0.3201], ["Se", "4a", 0.0085, 0.121, 0.9564], ["Se", "4a", 0.012, 0.1213, 0.7421], ["Se", "4a", 0.0341, 0.8904, 0.2342], ["Se", "4a", 0.0405, 0.8777, 0.4496], ["Se", "4a", 0.232, 0.622, 0.1564], ["Se", "4a", 0.2292, 0.3577, 0.8545], ["Se", "4a", 0.2397, 0.6273, 0.9516], ["Se", "4a", 0.2469, 0.1319, 0.3507]], "relaxed_in": "r²SCAN+rVV10", "starting_structure": "a measured one from the Crystallography Open Database", "before_relaxation": {"space_group": "P2_12_12_1", "cell": {"a": 7.815, "b": 12.653, "c": 18.375}, "sites": [["Cs", "4a", 0.2308, 0.1818, 0.1561], ["Cs", "4a", 0.2489, 0.1285, 0.5534], ["Zn", "4a", 0.015, 0.9987, 0.3469], ["Sn", "4a", 0.0018, 0.4866, 0.6508], ["Sn", "4a", 0.2285, 0.4298, 0.9851], ["Sn", "4a", 0.2385, 0.4483, 0.3186], ["Se", "4a", 0.0099, 0.1189, 0.9552], ["Se", "4a", 0.0125, 0.1146, 0.7405], ["Se", "4a", 0.0327, 0.8893, 0.2356], ["Se", "4a", 0.0377, 0.8777, 0.4527], ["Se", "4a", 0.2321, 0.62, 0.1561], ["Se", "4a", 0.2399, 0.357, 0.8555], ["Se", "4a", 0.2422, 0.6245, 0.9492], ["Se", "4a", 0.2482, 0.1313, 0.3517]]}}, "values": {"volume_Å3_per_atom": 32.38, "density_g_per_cm3": 4.83, "formation_energy_eV_per_atom": -0.804, "cohesive_energy_eV_per_atom": 3.32, "band_gap_eV": 1.51, "least_direct_gap_eV": 1.51, "formation_energy_with_spin_orbit_eV_per_atom": -0.802, "band_gap_with_spin_orbit_eV": 1.44, "magnetic_order": "none"}, "measured": ["Measured at an unlisted temperature: a = 7.815 Å, b = 12.653 Å and c = 18.375 Å (Morris et al., Chemistry of Materials, 2013; COD 4001812). The relaxed volume is 0.2% smaller. In the measured cell, the relaxed fractional coordinates put every atom within 0.09 Å of its measured place."], "notes_on_the_results": {"notes": ["Relaxed Cs₂ZnSn₃Se₈: space group P2_12_12_1, 56 atoms in the primitive cell, 32.38 Å³ per atom, 4.83 g/cm³", "Neighbours: Cs1 has 10 Se at 3.64 to 4.31 Å and 1 Cs at 4.29 Å [1 more Se at 4.62 Å]. Cs2 has 9 Se at 3.65 to 4.01 Å. Zn has 4 Se (1 at 2.45, 2 at 2.47 and 1 at 2.48 Å) [ZnSe₄ tetrahedron, angles 99 to 118°]. Sn1, Sn2 and Sn3 have 4 Se at 2.48 to 2.59 Å [SnSe₄ tetrahedron, angles 96 to 118°]. Se1 and Se7 have 2 Sn at 2.55 to 2.59 Å (84 to 98° apart) and 3 Cs at 3.65 to 4.12 Å. Se2 and Se6 have 2 Sn at 2.54 to 2.59 Å (84 to 96° apart) and 2 Cs at 3.84 to 4.01 Å. Se3 and Se4 have 1 Zn at 2.47 to 2.48 Å, 1 Sn at 2.48 Å (Zn–Se–Sn 97 to 98°) and 3 Cs at 3.75 to 4.31 Å. Se5 has 1 Zn at 2.45 Å, 1 Sn at 2.50 Å (Zn–Se–Sn 108°) and 1 Cs at 3.74 Å. Se8 has 1 Zn at 2.47 Å, 1 Sn at 2.50 Å (Zn–Se–Sn 101°) and 2 Cs at 3.64 and 3.71 Å. The shortest Sn–Sn distance is 3.44 Å and Zn–Sn 3.71 Å.", "DFT ends in this structure both from the starting structure and from a learned potential's guess.", "Formation energy: −0.804 eV per atom, from bcc Cs (space group Im-3m), hcp Zn (space group P6_3/mmc), grey Sn (space group Fd-3m) and trigonal Se (space group P3_121).", "Magnetism: no moments survive from a start with parallel spins.", "Band gap (r²SCAN+rVV10): 1.51 eV, direct, at Γ.", "Band gap in r²SCAN+rVV10, with spin–orbit coupling: 1.44 eV, against 1.51 eV without it. With it the gap is direct, or nearly so.", "In r²SCAN+rVV10 the coupling raises the formation energy by 0.002 eV per atom, to −0.802."]}, "run_times": {"this_calculation": ["The learned potential PET-MAD, first guess at the structure, which DFT may not use (56 atoms): 26 s on 4 vCPUs (AMD EPYC).", "r²SCAN+rVV10 single point, 4 runs (56 atoms): from 17 s (4 k-points) to 3.2 min (6 k-points, spin-polarised) on 16 vCPUs, summing to 5.9 min.", "r²SCAN+rVV10 relaxation, 2 runs (56 atoms): 40 s (4 k-points, 8 steps) and 84 s (6 k-points, 7 steps) on 16 vCPUs.", "r²SCAN+rVV10 single point with band energies, 3 runs (56 atoms, 6 k-points): from 31 s (bands at 4 k-points) to 76 s (bands at 27 k-points) on 16 vCPUs (AMD EPYC), summing to 2.5 min.", "r²SCAN+rVV10+SOC single point with band energies (56 atoms, 4 k-points, bands at 12 k-points): 4.6 min on 16 vCPUs (AMD EPYC).", "Together these used 4.0 vCPU-hours."]}}